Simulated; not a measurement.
{"formula": "Pt5InP", "space_group": "P4/mmm", "property": "band gap", "method": {"name": "HSE06, without phonons or spin–orbit coupling, but for the values that name the coupling", "program": "dft", "known_error": "In our tests HSE06 closed several narrow gaps, of up to 0.3 eV, and an optical one of 0.75 eV. A zero can also be false where the real crystal has a lower symmetry."}, "structure": {"cell": {"a": 3.963, "c": 7.025}, "sites": [["Pt", "1a", 0, 0, 0], ["Pt", "4i", 0, 0.5, 0.2976], ["In", "1c", 0.5, 0.5, 0], ["P", "1b", 0, 0, 0.5]], "relaxed_in": "r²SCAN", "starting_structure": "a calculated one from the Materials Project"}, "values": {"band_gap_eV": 0.0, "band_gap_with_spin_orbit_eV": 0.0}, "ground_state": {"method": "r²SCAN", "program": "dft", "energy_above_hull_meV_per_atom": 0, "band_gap_eV": 0.0, "band_gap_with_spin_orbit_eV": 0.0, "magnetic_order": "none"}, "notes_on_the_results": {"notes": ["When HSE06 is made self-consistent with spin–orbit coupling, there is still no gap."]}, "run_times": {"this_property": ["HSE06 single point with band energies (7 atoms, 128 k-points, bands at 6 k-points): 76 s on 16 vCPUs (AMD EPYC).", "r²SCAN+SOC single point with band energies (7 atoms, 294 k-points, with a search for the band edges): 2.3 min on 16 vCPUs (Intel Xeon).", "HSE06+SOC single point with band energies (7 atoms, 128 k-points, bands at 3 k-points): 7.8 min on 16 vCPUs (Intel Xeon).", "Together these used 3.0 vCPU-hours."]}}